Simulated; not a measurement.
{"formula": "C18H10CrO5", "space_group": "P-1", "property": "orbital make-up of the electronic states", "method": {"name": "r²SCAN+rVV10, with Löwdin's projections of the states", "program": "our DFT code", "known_error": "In our tests on 61 crystals, our DFT code and VASP agreed within 0.05 eV on a centre and 1 point on a share nine times in ten, but another choice of orbitals often changes a share by 10 to 60% of itself, and typically moves a centre by 0.1 eV, or by 0.3 for an early metal's d and 0.7 for a metal's p."}, "notes": ["Our DFT code projects the states on free atoms' orbitals, made orthogonal by Löwdin's method, and our own script averages over energy, so counts and shares are approximate.", "A shell's centre is the mean energy of the middle 80% of its filled states, over all its element's atoms, and its marks are the means around their 10% and 90% points. Its count includes its share of the bonds, so a formally empty shell has one too.", "Energies are from the valence-band top, and states are counted down to −12 eV. A shell may have gaps between its marks, so its centre is a mean and needn't be a level. Weight in a distant band can pull a mark far out, and the centre too.", "The shares of the highest filled and the lowest empty state are means over any states that are degenerate with them. Those within 0.3 eV can differ, since a flatter band nearby can outweigh that state.", "The rest of the states lies in shells that aren't named, such as most elements' outer s, or in no orbital, as between the atoms. Most metals' empty p shells aren't projected on, so their neighbours' counts and shares take in part of that weight.", "The remaining notes are on the crystal's structure and ground state.", "In a crystal of molecules, the gap in r²SCAN+rVV10 was typically 35 to 45% narrower than by G₀W₀ in our tests."], "caution": "Some of these results are doubtful; see the notes after them.", "structure": {"cell": {"a": 7.203, "b": 9.273, "c": 11.575, "alpha": 78.86, "beta": 79.04, "gamma": 70.52}, "sites": [["Cr", "2i", 0.0539, 0.1484, 0.1454], ["H", "2i", 0.0525, 0.5712, 0.4069], ["H", "2i", 0.1065, 0.8091, 0.1531], ["H", "2i", 0.1724, 0.0601, 0.7073], ["H", "2i", 0.1806, 0.2011, 0.365], ["H", "2i", 0.2835, 0.4325, 0.245], ["H", "2i", 0.2638, 0.3885, 0.7051], ["H", "2i", 0.4002, 0.9366, 0.5982], ["H", "2i", 0.3787, 0.5448, 0.8123], ["H", "2i", 0.4201, 0.8778, 0.1117], ["H", "2i", 0.459, 0.0724, 0.2186], ["C", "2i", 0.0181, 0.9186, 0.6595], ["C", "2i", 0.0232, 0.3538, 0.1359], ["C", "2i", 0.0363, 0.03, 0.7217], ["C", "2i", 0.1236, 0.8932, 0.1996], ["C", "2i", 0.1659, 0.1557, 0.9907], ["C", "2i", 0.1644, 0.1162, 0.3184], ["C", "2i", 0.1855, 0.8366, 0.5787], ["C", "2i", 0.1879, 0.8021, 0.9041], ["C", "2i", 0.2041, 0.5746, 0.3826], ["C", "2i", 0.2707, 0.6626, 0.4403], ["C", "2i", 0.301, 0.932, 0.1766], ["C", "2i", 0.3234, 0.041, 0.238], ["C", "2i", 0.3329, 0.4995, 0.2926], ["C", "2i", 0.3692, 0.8546, 0.5559], ["C", "2i", 0.4108, 0.4015, 0.6809], ["C", "2i", 0.4624, 0.6752, 0.4108], ["C", "2i", 0.4752, 0.4878, 0.74], ["C", "2i", 0.4763, 0.2281, 0.5275], ["O", "2i", 0.0038, 0.4837, 0.1314], ["O", "2i", 0.1366, 0.7393, 0.5257], ["O", "2i", 0.2376, 0.1577, 0.892], ["O", "2i", 0.3061, 0.2163, 0.5481], ["O", "2i", 0.3428, 0.771, 0.9345]], "relaxed_in": "r²SCAN+rVV10", "starting_structure": "a measured one from the Crystallography Open Database"}, "values": {"filled_shells": {"Cr 3d": {"electrons_per_atom": 5.2, "centre_eV": -1.34, "lower_mark_eV": -5.8, "upper_mark_eV": 0.0}, "H 1s": {"electrons_per_atom": 0.7, "centre_eV": -6.37, "lower_mark_eV": -10.2, "upper_mark_eV": -3.8}, "C 2p": {"electrons_per_atom": 2.6, "centre_eV": -5.47, "lower_mark_eV": -9.7, "upper_mark_eV": -1.7}, "O 2p": {"electrons_per_atom": 4.4, "centre_eV": -5.38, "lower_mark_eV": -8.6, "upper_mark_eV": -1.0}}, "shares_within_0.3_eV_of_the_valence_band_top_percent": {"Cr 3d": 57, "C 2p": 23, "O 2p": 19, "the rest": 2}, "shares_within_0.3_eV_of_the_conduction_band_bottom_percent": {"C 2p": 73, "O 2p": 17, "Cr 3d": 6, "the rest": 3}, "shares_of_the_highest_filled_state_percent": {"Cr 3d": 54, "C 2p": 27, "O 2p": 17, "the rest": 1}, "shares_of_the_lowest_empty_state_percent": {"C 2p": 74, "O 2p": 16, "Cr 3d": 6, "the rest": 3}}, "ground_state": {"method": "r²SCAN+rVV10", "program": "our DFT code", "energy_above_hull_meV_per_atom": 320, "magnetic_order": "none"}, "notes_on_the_results": {"notes": ["What a shell has below the lowest energy that is counted, as in the 2s bands of N, O and F, is left out, so its count can be short. That limit may run through a band here, so the marks and centres of H 1s may depend on it.", "The remaining notes are on the crystal's structure and ground state.", "Its volume ends 5% smaller than in the measured structure from which it began. The calculation leaves out thermal and zero-point expansion."]}, "run_times": {"this_property": ["Our DFT code, r²SCAN+rVV10 single point with density of states (68 atoms, 36 k-points, 315-point k-mesh for the density of states): 3.0 min on 16 vCPUs (AMD EPYC)."]}}